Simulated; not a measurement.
{"material": "amorphous Sc₀.₈La₀.₂O₁.₅ on GaN", "family": "amorphous insulators on GaN and silicon carbide", "design": {"channel": "GaN", "host": "Sc", "guest": "La", "share": 0.2, "nitrogen": 0}, "what": "one periodic stack of amorphous Sc₀.₈La₀.₂O₁.₅ and GaN(0001), with two interfaces", "formula": "Ga120La9Sc35H18N120O75", "method": "Quenched from the melt with the learned potential PET-MAD, and partly relaxed in r²SCAN with the channel's inner planes held. The barriers use this stack's line-up, HSE06 edges for the channel, and dielectric-dependent PBE0 edges for the vibrating glass. The channel is two mirrored halves, whose backs are capped with hydrogen and face each other across a gap.", "check_against_measurements": {"summary": "Barriers for holes were compared with 18 photoemission values from three groups, mostly of simple oxides on GaN. A change of insulator within one group's values was 0.63 eV off, against 1.03 eV for predicting no change, but among the metal oxides alone it was hardly better than predicting no change. Barriers for electrons failed the same check (1.6 eV off, no better than no change), and oxynitrides, the interface's own dipole and the other properties are unchecked.", "properties": {"barrier for holes": {"bar": "missed, with an error in a change of 0.63 eV, where 0.5 was allowed and predicting no change gives 1.03", "least_change_taken_as_resolved": "0.65 eV"}}, "failed": {"barrier for electrons": "an error in a change of 1.63 eV, against a bar of 0.50 and 1.60 for predicting no change"}}, "known_limit": "Against 12 measured cases on GaN and SiC, ten of this method's conduction edges were within about 0.8 eV, as often high as low. MgO's was about 3 eV too low, and that of an oxide of Al and Ti 1.5 eV too high. So a change in the barrier for electrons between insulators was no better than predicting none.", "caveats": ["By our own rule, a cell is partly crystallised if its cations' strongest Bragg peak is over half a perfect crystal's. Glassy ones have 0.15 to 0.4 of it, and some lie between.", "The hybrid's gaps of these glasses can miss those of real films by about 2 eV either way. Silica's is 9.9 eV against a measured 8.9 (Afanas'ev and Stesmans, 2000), and MgO's barriers on GaN are 2.3 eV for holes and 0.1 for electrons, against a measured 1.2 and 2.8 (Supardan and colleagues, 2019)."], "quench_ps": 13.8, "partly_crystallised": false, "strongest_bragg_peak_of_the_cations": 0.188, "barriers_ev": {"electrons": 1.393, "holes": 1.283}, "r2scan_gap_at_one_k_point_ev": 2.327, "largest_force_left_ev_angstrom": 0.416, "structure_from_learned_potential": {"lattice_angstrom": [[9.567, 5.524, 0.0], [-9.567, 5.524, 0.0], [0.0, 0.0, 46.829]], "sites_fractional": [["Ga", 0.9957, 0.4938, 0.5966], ["Ga", 0.1623, 0.8282, 0.5896], ["Ga", 0.0007, 0.9991, 0.6], ["Ga", 0.1603, 0.3267, 0.6011], ["Ga", 0.3308, 0.6661, 0.6005], ["Ga", 0.3318, 0.1684, 0.6001], ["Ga", 0.494, 0.4988, 0.6008], ["Ga", 0.6702, 0.8318, 0.599], ["Ga", 0.4967, 0.9962, 0.601], ["Ga", 0.6618, 0.3305, 0.5976], ["Ga", 0.8259, 0.6585, 0.5981], ["Ga", 0.8289, 0.1636, 0.5989], ["N", 0.1645, 0.6626, 0.5841], ["N", 0.3309, 0.998, 0.5859], ["N", 0.1651, 0.1641, 0.5858], ["N", 0.3252, 0.4967, 0.5865], ["N", 0.5001, 0.8319, 0.5865], ["N", 0.4957, 0.3324, 0.5853], ["N", 0.662, 0.662, 0.585], ["N", 0.8353, 0.9997, 0.5854], ["N", 0.6611, 0.1615, 0.5854], ["N", 0.8299, 0.4962, 0.584], ["N", 0.9947, 0.8295, 0.5851], ["N", 0.9962, 0.3271, 0.5849], ["Ga", 0.1671, 0.6639, 0.5423], ["Ga", 0.3362, 0.0028, 0.5431], ["Ga", 0.1666, 0.1669, 0.5442], ["Ga", 0.3322, 0.4991, 0.5447], ["Ga", 0.5002, 0.8333, 0.5445], ["Ga", 0.4995, 0.334, 0.5439], ["Ga", 0.665, 0.6656, 0.5437], ["Ga", 0.8335, 0.0002, 0.5439], ["Ga", 0.6664, 0.166, 0.5438], ["Ga", 0.8326, 0.4994, 0.543], ["Ga", 0.9969, 0.8333, 0.5426], ["Ga", 0.9999, 0.3315, 0.5436], ["N", 0.0, 0.5, 0.53], ["N", 0.1667, 0.8333, 0.53], ["N", 0.0, 0.0, 0.53], ["N", 0.1667, 0.3333, 0.53], ["N", 0.3333, 0.6667, 0.53], ["N", 0.3333, 0.1667, 0.53], ["N", 0.5, 0.5, 0.53], ["N", 0.6667, 0.8333, 0.53], ["N", 0.5, 0.0, 0.53], ["N", 0.6667, 0.3333, 0.53], ["N", 0.8333, 0.6667, 0.53], ["N", 0.8333, 0.1667, 0.53], ["Ga", 0.0, 0.5, 0.4882], ["Ga", 0.1667, 0.8333, 0.4882], ["Ga", 0.0, 0.0, 0.4882], ["Ga", 0.1667, 0.3333, 0.4882], ["Ga", 0.3333, 0.6667, 0.4882], ["Ga", 0.3333, 0.1667, 0.4882], ["Ga", 0.5, 0.5, 0.4882], ["Ga", 0.6667, 0.8333, 0.4882], ["Ga", 0.5, 0.0, 0.4882], ["Ga", 0.6667, 0.3333, 0.4882], ["Ga", 0.8333, 0.6667, 0.4882], ["Ga", 0.8333, 0.1667, 0.4882], ["N", 0.1667, 0.6667, 0.4746], ["N", 0.3333, 1.0, 0.4746], ["N", 0.1667, 0.1667, 0.4746], ["N", 0.3333, 0.5, 0.4746], ["N", 0.5, 0.8333, 0.4746], ["N", 0.5, 0.3333, 0.4746], ["N", 0.6667, 0.6667, 0.4746], ["N", 0.8333, 1.0, 0.4746], ["N", 0.6667, 0.1667, 0.4746], ["N", 0.8333, 0.5, 0.4746], ["N", 0.0, 0.8333, 0.4746], ["N", 1.0, 0.3333, 0.4746], ["Ga", 0.1667, 0.6667, 0.4328], ["Ga", 0.3333, 1.0, 0.4328], ["Ga", 0.1667, 0.1667, 0.4328], ["Ga", 0.3333, 0.5, 0.4328], ["Ga", 0.5, 0.8333, 0.4328], ["Ga", 0.5, 0.3333, 0.4328], ["Ga", 0.6667, 0.6667, 0.4328], ["Ga", 0.8333, 1.0, 0.4328], ["Ga", 0.6667, 0.1667, 0.4328], ["Ga", 0.8333, 0.5, 0.4328], ["Ga", 0.0, 0.8333, 0.4328], ["Ga", 1.0, 0.3333, 0.4328], ["N", 0.0, 0.5, 0.4191], ["N", 0.1667, 0.8333, 0.4191], ["N", 0.0, 0.0, 0.4191], ["N", 0.1667, 0.3333, 0.4191], ["N", 0.3333, 0.6667, 0.4191], ["N", 0.3333, 0.1667, 0.4191], ["N", 0.5, 0.5, 0.4191], ["N", 0.6667, 0.8333, 0.4191], ["N", 0.5, 0.0, 0.4191], ["N", 0.6667, 0.3333, 0.4191], ["N", 0.8333, 0.6667, 0.4191], ["N", 0.8333, 0.1667, 0.4191], ["Ga", 0.0, 0.5, 0.3773], ["Ga", 0.1667, 0.8333, 0.3773], ["Ga", 0.0, 0.0, 0.3773], ["Ga", 0.1667, 0.3333, 0.3773], ["Ga", 0.3333, 0.6667, 0.3773], ["Ga", 0.3333, 0.1667, 0.3773], ["Ga", 0.5, 0.5, 0.3773], ["Ga", 0.6667, 0.8333, 0.3773], ["Ga", 0.5, 0.0, 0.3773], ["Ga", 0.6667, 0.3333, 0.3773], ["Ga", 0.8333, 0.6667, 0.3773], ["Ga", 0.8333, 0.1667, 0.3773], ["N", 0.1667, 0.6667, 0.3636], ["N", 0.3333, 1.0, 0.3636], ["N", 0.1667, 0.1667, 0.3636], ["N", 0.3333, 0.5, 0.3636], ["N", 0.5, 0.8333, 0.3636], ["N", 0.5, 0.3333, 0.3636], ["N", 0.6667, 0.6667, 0.3636], ["N", 0.8333, 1.0, 0.3636], ["N", 0.6667, 0.1667, 0.3636], ["N", 0.8333, 0.5, 0.3636], ["N", 0.0, 0.8333, 0.3636], ["N", 1.0, 0.3333, 0.3636], ["H", 0.3333, 1.0, 0.3419], ["H", 0.1667, 0.1667, 0.3419], ["H", 0.3333, 0.5, 0.3419], ["H", 0.5, 0.8333, 0.3419], ["H", 0.6667, 0.6667, 0.3419], ["H", 0.6667, 0.1667, 0.3419], ["H", 0.8333, 0.5, 0.3419], ["H", 0.0, 0.8333, 0.3419], ["H", 1.0, 0.3333, 0.3419], ["Ga", 0.0007, 0.497, 0.9975], ["Ga", 0.169, 0.8348, 0.0001], ["Ga", 0.003, 0.9987, 0.0012], ["Ga", 0.1674, 0.331, 0.9985], ["Ga", 0.3349, 0.6655, 0.0068], ["Ga", 0.3377, 0.1665, 0.0007], ["Ga", 0.5054, 0.5014, 0.9964], ["Ga", 0.6735, 0.8316, 0.999], ["Ga", 0.4999, 0.9979, 0.0], ["Ga", 0.6686, 0.3284, 0.0014], ["Ga", 0.8351, 0.6658, 0.0016], ["Ga", 0.8399, 0.1636, 0.9997], ["N", 0.1666, 0.665, 0.0133], ["N", 0.335, 0.9981, 0.0143], ["N", 0.1709, 0.1684, 0.014], ["N", 0.3366, 0.4981, 0.0122], ["N", 0.5035, 0.8323, 0.0131], ["N", 0.5031, 0.3347, 0.0133], ["N", 0.6668, 0.6635, 0.014], ["N", 0.8365, 0.9989, 0.0145], ["N", 0.6696, 0.1616, 0.0136], ["N", 0.8368, 0.4966, 0.0139], ["N", 0.0028, 0.8317, 0.0144], ["N", 0.0035, 0.3344, 0.0129], ["Ga", 0.1646, 0.6661, 0.0558], ["Ga", 0.3335, 1.0, 0.0557], ["Ga", 0.1672, 0.1669, 0.0554], ["Ga", 0.3341, 0.4974, 0.0554], ["Ga", 0.5026, 0.8352, 0.0558], ["Ga", 0.5005, 0.3341, 0.055], ["Ga", 0.6662, 0.6659, 0.0552], ["Ga", 0.8338, 0.0001, 0.0556], ["Ga", 0.6676, 0.1662, 0.0554], ["Ga", 0.8341, 0.4994, 0.0554], ["Ga", 0.0002, 0.8333, 0.0558], ["Ga", 0.0004, 0.3337, 0.0548], ["N", 0.0, 0.5, 0.0691], ["N", 0.1667, 0.8333, 0.0691], ["N", 0.0, 0.0, 0.0691], ["N", 0.1667, 0.3333, 0.0691], ["N", 0.3333, 0.6667, 0.0691], ["N", 0.3333, 0.1667, 0.0691], ["N", 0.5, 0.5, 0.0691], ["N", 0.6667, 0.8333, 0.0691], ["N", 0.5, 0.0, 0.0691], ["N", 0.6667, 0.3333, 0.0691], ["N", 0.8333, 0.6667, 0.0691], ["N", 0.8333, 0.1667, 0.0691], ["Ga", 0.0, 0.5, 0.1109], ["Ga", 0.1667, 0.8333, 0.1109], ["Ga", 0.0, 0.0, 0.1109], ["Ga", 0.1667, 0.3333, 0.1109], ["Ga", 0.3333, 0.6667, 0.1109], ["Ga", 0.3333, 0.1667, 0.1109], ["Ga", 0.5, 0.5, 0.1109], ["Ga", 0.6667, 0.8333, 0.1109], ["Ga", 0.5, 0.0, 0.1109], ["Ga", 0.6667, 0.3333, 0.1109], ["Ga", 0.8333, 0.6667, 0.1109], ["Ga", 0.8333, 0.1667, 0.1109], ["N", 0.1667, 0.6667, 0.1246], ["N", 0.3333, 1.0, 0.1246], ["N", 0.1667, 0.1667, 0.1246], ["N", 0.3333, 0.5, 0.1246], ["N", 0.5, 0.8333, 0.1246], ["N", 0.5, 0.3333, 0.1246], ["N", 0.6667, 0.6667, 0.1246], ["N", 0.8333, 1.0, 0.1246], ["N", 0.6667, 0.1667, 0.1246], ["N", 0.8333, 0.5, 0.1246], ["N", 0.0, 0.8333, 0.1246], ["N", 1.0, 0.3333, 0.1246], ["Ga", 0.1667, 0.6667, 0.1664], ["Ga", 0.3333, 1.0, 0.1664], ["Ga", 0.1667, 0.1667, 0.1664], ["Ga", 0.3333, 0.5, 0.1664], ["Ga", 0.5, 0.8333, 0.1664], ["Ga", 0.5, 0.3333, 0.1664], ["Ga", 0.6667, 0.6667, 0.1664], ["Ga", 0.8333, 1.0, 0.1664], ["Ga", 0.6667, 0.1667, 0.1664], ["Ga", 0.8333, 0.5, 0.1664], ["Ga", 0.0, 0.8333, 0.1664], ["Ga", 1.0, 0.3333, 0.1664], ["N", 0.0, 0.5, 0.1801], ["N", 0.1667, 0.8333, 0.1801], ["N", 0.0, 0.0, 0.1801], ["N", 0.1667, 0.3333, 0.1801], ["N", 0.3333, 0.6667, 0.1801], ["N", 0.3333, 0.1667, 0.1801], ["N", 0.5, 0.5, 0.1801], ["N", 0.6667, 0.8333, 0.1801], ["N", 0.5, 0.0, 0.1801], ["N", 0.6667, 0.3333, 0.1801], ["N", 0.8333, 0.6667, 0.1801], ["N", 0.8333, 0.1667, 0.1801], ["Ga", 0.0, 0.5, 0.2218], ["Ga", 0.1667, 0.8333, 0.2218], ["Ga", 0.0, 0.0, 0.2218], ["Ga", 0.1667, 0.3333, 0.2218], ["Ga", 0.3333, 0.6667, 0.2218], ["Ga", 0.3333, 0.1667, 0.2218], ["Ga", 0.5, 0.5, 0.2218], ["Ga", 0.6667, 0.8333, 0.2218], ["Ga", 0.5, 0.0, 0.2218], ["Ga", 0.6667, 0.3333, 0.2218], ["Ga", 0.8333, 0.6667, 0.2218], ["Ga", 0.8333, 0.1667, 0.2218], ["N", 0.1667, 0.6667, 0.2355], ["N", 0.3333, 1.0, 0.2355], ["N", 0.1667, 0.1667, 0.2355], ["N", 0.3333, 0.5, 0.2355], ["N", 0.5, 0.8333, 0.2355], ["N", 0.5, 0.3333, 0.2355], ["N", 0.6667, 0.6667, 0.2355], ["N", 0.8333, 1.0, 0.2355], ["N", 0.6667, 0.1667, 0.2355], ["N", 0.8333, 0.5, 0.2355], ["N", 0.0, 0.8333, 0.2355], ["N", 1.0, 0.3333, 0.2355], ["H", 0.3333, 1.0, 0.2573], ["H", 0.1667, 0.1667, 0.2573], ["H", 0.3333, 0.5, 0.2573], ["H", 0.5, 0.8333, 0.2573], ["H", 0.6667, 0.6667, 0.2573], ["H", 0.6667, 0.1667, 0.2573], ["H", 0.8333, 0.5, 0.2573], ["H", 0.0, 0.8333, 0.2573], ["H", 1.0, 0.3333, 0.2573], ["O", 0.3402, 0.1193, 0.6976], ["Sc", 0.0002, 0.4625, 0.8383], ["Sc", 0.2881, 0.8163, 0.879], ["O", 0.0059, 0.9865, 0.6396], ["O", 0.3741, 0.6012, 0.6946], ["O", 0.5851, 0.8771, 0.8133], ["O", 0.9003, 0.5214, 0.744], ["O", 0.8811, 0.9775, 0.691], ["O", 0.0152, 0.0033, 0.9624], ["O", 0.668, 0.3329, 0.6368], ["O", 0.9507, 0.7973, 0.7422], ["Sc", 0.8711, 0.3705, 0.7136], ["O", 0.0134, 0.1258, 0.912], ["Sc", 0.0326, 0.6976, 0.7178], ["O", 0.6705, 0.6991, 0.6927], ["O", 0.0292, 0.8417, 0.8533], ["O", 0.8729, 0.2613, 0.8132], ["O", 0.0474, 0.3342, 0.8595], ["O", 0.3099, 0.9588, 0.8458], ["Sc", 0.8447, 0.9286, 0.9344], ["Sc", 0.8523, 0.4997, 0.6568], ["O", 0.6012, 0.1693, 0.8558], ["O", 0.1763, 0.8306, 0.9604], ["O", 0.1245, 0.2967, 0.64], ["La", 0.6197, 0.4831, 0.8312], ["Sc", 0.1529, 0.795, 0.8219], ["O", 0.3315, 0.1602, 0.6391], ["Sc", 0.9051, 0.6817, 0.8815], ["O", 0.4276, 0.5478, 0.8452], ["Sc", 0.8778, 0.8427, 0.8296], ["O", 0.6949, 0.8342, 0.9614], ["O", 0.6716, 0.3161, 0.9613], ["O", 0.7526, 0.4486, 0.7931], ["Sc", 0.972, 0.1733, 0.7337], ["O", 0.62, 0.0263, 0.6929], ["O", 0.8299, 0.649, 0.6373], ["La", 0.4838, 0.347, 0.6696], ["Sc", 0.7161, 0.3436, 0.8827], ["O", 0.4527, 0.7879, 0.8688], ["O", 0.0711, 0.3585, 0.7529], ["O", 0.8033, 0.9719, 0.751], ["O", 0.8862, 0.0074, 0.853], ["O", 0.1872, 0.6595, 0.8454], ["O", 0.4992, 0.012, 0.7588], ["La", 0.2279, 0.9601, 0.6656], ["O", 0.8109, 0.5218, 0.911], ["O", 0.8502, 0.4916, 0.8548], ["O", 0.2734, 0.0833, 0.7767], ["O", 0.531, 0.7985, 0.7388], ["Sc", 0.8096, 0.8337, 0.7229], ["O", 0.8446, 0.1653, 0.96], ["La", 0.5232, 0.8011, 0.6683], ["O", 0.0215, 0.0364, 0.8044], ["Sc", 0.3284, 0.9946, 0.9384], ["Sc", 0.0129, 0.6748, 0.9394], ["O", 0.0058, 0.7982, 0.6837], ["O", 0.2812, 0.4623, 0.8996], ["O", 0.6982, 0.8322, 0.6375], ["Sc", 0.0652, 0.9594, 0.7697], ["O", 0.3311, 0.15, 0.9615], ["O", 0.236, 0.0728, 0.9077], ["Sc", 0.4033, 0.7145, 0.8272], ["Sc", 0.982, 0.1775, 0.8274], ["Sc", 0.6197, 0.7775, 0.7784], ["O", 0.1089, 0.7092, 0.9013], ["Sc", 0.3602, 0.8053, 0.7566], ["O", 0.426, 0.3832, 0.722], ["O", 0.684, 0.8761, 0.9049], ["O", 0.0662, 0.5212, 0.7975], ["O", 0.9961, 0.4909, 0.6352], ["O", 0.4229, 0.9962, 0.9007], ["O", 0.977, 0.2675, 0.6953], ["O", 0.3187, 0.6848, 0.6391], ["O", 0.9981, 0.5403, 0.6899], ["O", 0.4442, 0.2461, 0.8227], ["Sc", 0.1714, 0.1579, 0.9416], ["O", 0.933, 0.8355, 0.9093], ["Sc", 0.3172, 0.1858, 0.7349], ["Sc", 0.6579, 0.1583, 0.6605], ["O", 0.7988, 0.221, 0.7449], ["Sc", 0.2478, 0.1736, 0.8139], ["La", 0.4984, 0.0694, 0.8074], ["O", 0.9961, 0.7798, 0.7965], ["Sc", 0.6783, 0.1529, 0.9438], ["O", 0.2131, 0.176, 0.8572], ["La", 0.17, 0.4929, 0.6687], ["Sc", 0.8803, 0.3777, 0.7774], ["Sc", 0.3985, 0.1433, 0.8726], ["La", 0.0375, 0.3529, 0.9232], ["O", 0.7198, 0.3386, 0.6874], ["O", 0.2282, 0.7849, 0.7266], ["O", 0.8436, 0.6476, 0.9628], ["Sc", 0.8227, 0.6313, 0.7719], ["O", 0.3932, 0.6333, 0.7829], ["Sc", 0.846, 0.8118, 0.6613], ["O", 0.1126, 0.1107, 0.7377], ["O", 0.5247, 0.5041, 0.9575], ["O", 0.4885, 0.0006, 0.6406], ["Sc", 0.9598, 0.1348, 0.6614], ["La", 0.5263, 0.646, 0.8941], ["Sc", 0.0566, 0.0116, 0.8838], ["O", 0.6725, 0.6619, 0.7501], ["O", 0.5369, 0.3484, 0.8829], ["Sc", 0.1985, 0.4608, 0.7833], ["O", 0.1652, 0.322, 0.9591], ["O", 0.3166, 0.8289, 0.798], ["Sc", 0.251, 0.3813, 0.8619], ["O", 0.7387, 0.6806, 0.8614], ["O", 0.1918, 0.3221, 0.8119], ["O", 0.4752, 0.4912, 0.6391], ["O", 0.4955, 0.0048, 0.9604], ["O", 0.8122, 0.15, 0.6389], ["La", 0.6767, 0.011, 0.8711], ["Sc", 0.6478, 0.0202, 0.7345], ["Sc", 0.5068, 0.5929, 0.7216], ["O", 0.021, 0.5126, 0.9578], ["O", 0.7239, 0.7032, 0.8029], ["O", 0.77, 0.221, 0.9055], ["Sc", 0.682, 0.4862, 0.9443]]}, "structure_after_r2scan": {"lattice_angstrom": [[9.567, 5.524, 0.0], [-9.567, 5.524, 0.0], [0.0, 0.0, 46.829]], "sites_fractional": [["Ga", 0.9992, 0.5014, 0.5988], ["Ga", 0.1664, 0.8338, 0.5914], ["Ga", 0.0017, 0.0045, 0.5994], ["Ga", 0.1645, 0.3329, 0.6015], ["Ga", 0.3354, 0.6733, 0.6002], ["Ga", 0.3338, 0.1717, 0.6014], ["Ga", 0.4952, 0.5041, 0.6011], ["Ga", 0.6707, 0.8373, 0.5989], ["Ga", 0.5039, 0.0054, 0.6012], ["Ga", 0.6641, 0.3365, 0.5984], ["Ga", 0.8265, 0.6629, 0.5987], ["Ga", 0.8325, 0.1697, 0.5985], ["N", 0.1671, 0.6678, 0.5845], ["N", 0.3349, 0.0035, 0.5865], ["N", 0.1681, 0.1695, 0.5861], ["N", 0.3278, 0.5021, 0.5865], ["N", 0.5031, 0.8389, 0.586], ["N", 0.4967, 0.3368, 0.5859], ["N", 0.6633, 0.6671, 0.5853], ["N", 0.8366, 0.0048, 0.5851], ["N", 0.6665, 0.1698, 0.5851], ["N", 0.8333, 0.5016, 0.5849], ["N", 0.9974, 0.8338, 0.5858], ["N", 0.0006, 0.3355, 0.5857], ["Ga", 0.167, 0.6647, 0.5429], ["Ga", 0.3364, 0.0032, 0.5436], ["Ga", 0.1674, 0.1679, 0.5444], ["Ga", 0.3324, 0.4997, 0.5447], ["Ga", 0.5006, 0.8343, 0.5444], ["Ga", 0.4994, 0.3344, 0.5444], ["Ga", 0.6651, 0.666, 0.5439], ["Ga", 0.8335, 0.0008, 0.5438], ["Ga", 0.6669, 0.1671, 0.5438], ["Ga", 0.8332, 0.4999, 0.5436], ["Ga", 0.9976, 0.8334, 0.5432], ["Ga", 0.0006, 0.3333, 0.5441], ["N", 0.0, 0.5, 0.53], ["N", 0.1667, 0.8333, 0.53], ["N", 0.0, 0.0, 0.53], ["N", 0.1667, 0.3333, 0.53], ["N", 0.3333, 0.6667, 0.53], ["N", 0.3333, 0.1667, 0.53], ["N", 0.5, 0.5, 0.53], ["N", 0.6667, 0.8333, 0.53], ["N", 0.5, 0.0, 0.53], ["N", 0.6667, 0.3333, 0.53], ["N", 0.8333, 0.6667, 0.53], ["N", 0.8333, 0.1667, 0.53], ["Ga", 0.0, 0.5, 0.4882], ["Ga", 0.1667, 0.8333, 0.4882], ["Ga", 0.0, 0.0, 0.4882], ["Ga", 0.1667, 0.3333, 0.4882], ["Ga", 0.3333, 0.6667, 0.4882], ["Ga", 0.3333, 0.1667, 0.4882], ["Ga", 0.5, 0.5, 0.4882], ["Ga", 0.6667, 0.8333, 0.4882], ["Ga", 0.5, 0.0, 0.4882], ["Ga", 0.6667, 0.3333, 0.4882], ["Ga", 0.8333, 0.6667, 0.4882], ["Ga", 0.8333, 0.1667, 0.4882], ["N", 0.1667, 0.6667, 0.4746], ["N", 0.3333, 1.0, 0.4746], ["N", 0.1667, 0.1667, 0.4746], ["N", 0.3333, 0.5, 0.4746], ["N", 0.5, 0.8333, 0.4746], ["N", 0.5, 0.3333, 0.4746], ["N", 0.6667, 0.6667, 0.4746], ["N", 0.8333, 1.0, 0.4746], ["N", 0.6667, 0.1667, 0.4746], ["N", 0.8333, 0.5, 0.4746], ["N", 0.0, 0.8333, 0.4746], ["N", 1.0, 0.3333, 0.4746], ["Ga", 0.1667, 0.6667, 0.4328], ["Ga", 0.3333, 1.0, 0.4328], ["Ga", 0.1667, 0.1667, 0.4328], ["Ga", 0.3333, 0.5, 0.4328], ["Ga", 0.5, 0.8333, 0.4328], ["Ga", 0.5, 0.3333, 0.4328], ["Ga", 0.6667, 0.6667, 0.4328], ["Ga", 0.8333, 1.0, 0.4328], ["Ga", 0.6667, 0.1667, 0.4328], ["Ga", 0.8333, 0.5, 0.4328], ["Ga", 0.0, 0.8333, 0.4328], ["Ga", 1.0, 0.3333, 0.4328], ["N", 0.0, 0.5, 0.4191], ["N", 0.1667, 0.8333, 0.4191], ["N", 0.0, 0.0, 0.4191], ["N", 0.1667, 0.3333, 0.4191], ["N", 0.3333, 0.6667, 0.4191], ["N", 0.3333, 0.1667, 0.4191], ["N", 0.5, 0.5, 0.4191], ["N", 0.6667, 0.8333, 0.4191], ["N", 0.5, 0.0, 0.4191], ["N", 0.6667, 0.3333, 0.4191], ["N", 0.8333, 0.6667, 0.4191], ["N", 0.8333, 0.1667, 0.4191], ["Ga", 0.0, 0.5, 0.3773], ["Ga", 0.1667, 0.8333, 0.3773], ["Ga", 0.0, 0.0, 0.3773], ["Ga", 0.1667, 0.3333, 0.3773], ["Ga", 0.3333, 0.6667, 0.3773], ["Ga", 0.3333, 0.1667, 0.3773], ["Ga", 0.5, 0.5, 0.3773], ["Ga", 0.6667, 0.8333, 0.3773], ["Ga", 0.5, 0.0, 0.3773], ["Ga", 0.6667, 0.3333, 0.3773], ["Ga", 0.8333, 0.6667, 0.3773], ["Ga", 0.8333, 0.1667, 0.3773], ["N", 0.1667, 0.6667, 0.3636], ["N", 0.3333, 1.0, 0.3636], ["N", 0.1667, 0.1667, 0.3636], ["N", 0.3333, 0.5, 0.3636], ["N", 0.5, 0.8333, 0.3636], ["N", 0.5, 0.3333, 0.3636], ["N", 0.6667, 0.6667, 0.3636], ["N", 0.8333, 1.0, 0.3636], ["N", 0.6667, 0.1667, 0.3636], ["N", 0.8333, 0.5, 0.3636], ["N", 0.0, 0.8333, 0.3636], ["N", 1.0, 0.3333, 0.3636], ["H", 0.3333, 1.0, 0.3419], ["H", 0.1667, 0.1667, 0.3419], ["H", 0.3333, 0.5, 0.3419], ["H", 0.5, 0.8333, 0.3419], ["H", 0.6667, 0.6667, 0.3419], ["H", 0.6667, 0.1667, 0.3419], ["H", 0.8333, 0.5, 0.3419], ["H", 0.0, 0.8333, 0.3419], ["H", 1.0, 0.3333, 0.3419], ["Ga", 0.0019, 0.4983, 0.9987], ["Ga", 0.1685, 0.8354, 0.0026], ["Ga", 0.0045, 0.9997, 0.001], ["Ga", 0.1677, 0.3319, 0.9991], ["Ga", 0.3349, 0.6651, 0.0068], ["Ga", 0.3372, 0.1648, 0.0006], ["Ga", 0.5077, 0.4998, 0.9956], ["Ga", 0.6719, 0.8281, 0.997], ["Ga", 0.4984, 0.9972, 0.9992], ["Ga", 0.6693, 0.3265, 0.9986], ["Ga", 0.8338, 0.6628, 0.0001], ["Ga", 0.8351, 0.1618, 0.9984], ["N", 0.1675, 0.6647, 0.0144], ["N", 0.3368, 0.9994, 0.015], ["N", 0.1715, 0.1686, 0.0142], ["N", 0.3387, 0.4985, 0.0122], ["N", 0.5047, 0.8322, 0.0125], ["N", 0.5047, 0.3337, 0.0124], ["N", 0.6673, 0.6634, 0.0132], ["N", 0.834, 0.9966, 0.0132], ["N", 0.6681, 0.1609, 0.0131], ["N", 0.8352, 0.4946, 0.0134], ["N", 0.999, 0.8308, 0.0145], ["N", 0.0007, 0.3314, 0.0126], ["Ga", 0.1649, 0.666, 0.0563], ["Ga", 0.3344, 0.0008, 0.0559], ["Ga", 0.1674, 0.1668, 0.0554], ["Ga", 0.3346, 0.4974, 0.0553], ["Ga", 0.5032, 0.8356, 0.0554], ["Ga", 0.5013, 0.3341, 0.0544], ["Ga", 0.6665, 0.6662, 0.0546], ["Ga", 0.8331, 0.9996, 0.0547], ["Ga", 0.6674, 0.1666, 0.0547], ["Ga", 0.8331, 0.4989, 0.0549], ["Ga", 0.9987, 0.8329, 0.0557], ["Ga", 0.9995, 0.3327, 0.0546], ["N", 0.0, 0.5, 0.0691], ["N", 0.1667, 0.8333, 0.0691], ["N", 0.0, 0.0, 0.0691], ["N", 0.1667, 0.3333, 0.0691], ["N", 0.3333, 0.6667, 0.0691], ["N", 0.3333, 0.1667, 0.0691], ["N", 0.5, 0.5, 0.0691], ["N", 0.6667, 0.8333, 0.0691], ["N", 0.5, 0.0, 0.0691], ["N", 0.6667, 0.3333, 0.0691], ["N", 0.8333, 0.6667, 0.0691], ["N", 0.8333, 0.1667, 0.0691], ["Ga", 0.0, 0.5, 0.1109], ["Ga", 0.1667, 0.8333, 0.1109], ["Ga", 0.0, 0.0, 0.1109], ["Ga", 0.1667, 0.3333, 0.1109], ["Ga", 0.3333, 0.6667, 0.1109], ["Ga", 0.3333, 0.1667, 0.1109], ["Ga", 0.5, 0.5, 0.1109], ["Ga", 0.6667, 0.8333, 0.1109], ["Ga", 0.5, 0.0, 0.1109], ["Ga", 0.6667, 0.3333, 0.1109], ["Ga", 0.8333, 0.6667, 0.1109], ["Ga", 0.8333, 0.1667, 0.1109], ["N", 0.1667, 0.6667, 0.1246], ["N", 0.3333, 1.0, 0.1246], ["N", 0.1667, 0.1667, 0.1246], ["N", 0.3333, 0.5, 0.1246], ["N", 0.5, 0.8333, 0.1246], ["N", 0.5, 0.3333, 0.1246], ["N", 0.6667, 0.6667, 0.1246], ["N", 0.8333, 1.0, 0.1246], ["N", 0.6667, 0.1667, 0.1246], ["N", 0.8333, 0.5, 0.1246], ["N", 0.0, 0.8333, 0.1246], ["N", 1.0, 0.3333, 0.1246], ["Ga", 0.1667, 0.6667, 0.1664], ["Ga", 0.3333, 1.0, 0.1664], ["Ga", 0.1667, 0.1667, 0.1664], ["Ga", 0.3333, 0.5, 0.1664], ["Ga", 0.5, 0.8333, 0.1664], ["Ga", 0.5, 0.3333, 0.1664], ["Ga", 0.6667, 0.6667, 0.1664], ["Ga", 0.8333, 1.0, 0.1664], ["Ga", 0.6667, 0.1667, 0.1664], ["Ga", 0.8333, 0.5, 0.1664], ["Ga", 0.0, 0.8333, 0.1664], ["Ga", 1.0, 0.3333, 0.1664], ["N", 0.0, 0.5, 0.1801], ["N", 0.1667, 0.8333, 0.1801], ["N", 0.0, 0.0, 0.1801], ["N", 0.1667, 0.3333, 0.1801], ["N", 0.3333, 0.6667, 0.1801], ["N", 0.3333, 0.1667, 0.1801], ["N", 0.5, 0.5, 0.1801], ["N", 0.6667, 0.8333, 0.1801], ["N", 0.5, 0.0, 0.1801], ["N", 0.6667, 0.3333, 0.1801], ["N", 0.8333, 0.6667, 0.1801], ["N", 0.8333, 0.1667, 0.1801], ["Ga", 0.0, 0.5, 0.2218], ["Ga", 0.1667, 0.8333, 0.2218], ["Ga", 0.0, 0.0, 0.2218], ["Ga", 0.1667, 0.3333, 0.2218], ["Ga", 0.3333, 0.6667, 0.2218], ["Ga", 0.3333, 0.1667, 0.2218], ["Ga", 0.5, 0.5, 0.2218], ["Ga", 0.6667, 0.8333, 0.2218], ["Ga", 0.5, 0.0, 0.2218], ["Ga", 0.6667, 0.3333, 0.2218], ["Ga", 0.8333, 0.6667, 0.2218], ["Ga", 0.8333, 0.1667, 0.2218], ["N", 0.1667, 0.6667, 0.2355], ["N", 0.3333, 1.0, 0.2355], ["N", 0.1667, 0.1667, 0.2355], ["N", 0.3333, 0.5, 0.2355], ["N", 0.5, 0.8333, 0.2355], ["N", 0.5, 0.3333, 0.2355], ["N", 0.6667, 0.6667, 0.2355], ["N", 0.8333, 1.0, 0.2355], ["N", 0.6667, 0.1667, 0.2355], ["N", 0.8333, 0.5, 0.2355], ["N", 0.0, 0.8333, 0.2355], ["N", 1.0, 0.3333, 0.2355], ["H", 0.3333, 1.0, 0.2573], ["H", 0.1667, 0.1667, 0.2573], ["H", 0.3333, 0.5, 0.2573], ["H", 0.5, 0.8333, 0.2573], ["H", 0.6667, 0.6667, 0.2573], ["H", 0.6667, 0.1667, 0.2573], ["H", 0.8333, 0.5, 0.2573], ["H", 0.0, 0.8333, 0.2573], ["H", 1.0, 0.3333, 0.2573], ["O", 0.366, 0.1793, 0.7001], ["Sc", 0.0127, 0.5121, 0.8393], ["Sc", 0.3137, 0.8572, 0.8805], ["O", 0.0016, 0.9998, 0.639], ["O", 0.3847, 0.6575, 0.698], ["O", 0.5859, 0.92, 0.8164], ["O", 0.9114, 0.5697, 0.7459], ["O", 0.945, 0.0078, 0.6905], ["O", 0.0193, 0.0212, 0.9623], ["O", 0.6646, 0.3431, 0.6372], ["O", 0.9693, 0.8497, 0.7429], ["Sc", 0.9065, 0.4147, 0.7163], ["O", 0.0279, 0.1596, 0.913], ["Sc", 0.0452, 0.7346, 0.7208], ["O", 0.6847, 0.7589, 0.6941], ["O", 0.0225, 0.8712, 0.854], ["O", 0.9005, 0.3236, 0.8156], ["O", 0.0638, 0.3942, 0.8635], ["O", 0.3221, 0.9943, 0.8493], ["Sc", 0.8522, 0.9783, 0.9369], ["Sc", 0.9029, 0.5688, 0.663], ["O", 0.6204, 0.2113, 0.856], ["O", 0.1678, 0.8375, 0.964], ["O", 0.137, 0.311, 0.641], ["La", 0.6287, 0.5358, 0.8346], ["Sc", 0.1614, 0.831, 0.824], ["O", 0.3309, 0.1655, 0.6406], ["Sc", 0.8893, 0.7189, 0.8836], ["O", 0.4295, 0.5747, 0.8424], ["Sc", 0.9186, 0.9127, 0.8239], ["O", 0.6835, 0.8225, 0.9581], ["O", 0.6719, 0.3081, 0.959], ["O", 0.7494, 0.4965, 0.7936], ["Sc", 0.0078, 0.2265, 0.7366], ["O", 0.6555, 0.0735, 0.6941], ["O", 0.82, 0.6602, 0.6379], ["La", 0.5112, 0.3745, 0.669], ["Sc", 0.7495, 0.379, 0.8827], ["O", 0.4719, 0.8161, 0.8731], ["O", 0.0884, 0.4238, 0.7508], ["O", 0.8333, 0.0392, 0.7481], ["O", 0.8946, 0.0477, 0.8507], ["O", 0.2121, 0.7028, 0.8471], ["O", 0.5207, 0.0739, 0.7604], ["La", 0.1858, 0.0174, 0.6742], ["O", 0.8587, 0.5564, 0.9109], ["O", 0.8614, 0.5448, 0.854], ["O", 0.3228, 0.1662, 0.7801], ["O", 0.5486, 0.8568, 0.7426], ["Sc", 0.8303, 0.8882, 0.7242], ["O", 0.8295, 0.1493, 0.9585], ["La", 0.5297, 0.847, 0.6682], ["O", 0.0569, 0.0915, 0.8022], ["Sc", 0.3136, 0.9845, 0.9379], ["Sc", 0.0169, 0.6801, 0.9413], ["O", 0.9839, 0.7762, 0.6822], ["O", 0.3107, 0.5142, 0.9039], ["O", 0.6958, 0.8488, 0.6376], ["Sc", 0.1191, 0.0067, 0.7693], ["O", 0.3258, 0.1453, 0.9615], ["O", 0.2477, 0.1057, 0.905], ["Sc", 0.4169, 0.7435, 0.8322], ["Sc", 0.0095, 0.2358, 0.8309], ["Sc", 0.6154, 0.818, 0.7814], ["O", 0.1709, 0.7953, 0.9101], ["Sc", 0.3759, 0.873, 0.7574], ["O", 0.4584, 0.4441, 0.7224], ["O", 0.6839, 0.965, 0.9132], ["O", 0.0709, 0.5863, 0.7989], ["O", 0.0142, 0.5237, 0.6375], ["O", 0.4578, 0.0391, 0.9032], ["O", 0.9924, 0.2925, 0.6967], ["O", 0.3339, 0.7015, 0.6385], ["O", 0.0492, 0.5841, 0.695], ["O", 0.4449, 0.2955, 0.8348], ["Sc", 0.1834, 0.1776, 0.9417], ["O", 0.9199, 0.881, 0.9076], ["Sc", 0.359, 0.2532, 0.7371], ["Sc", 0.6877, 0.1984, 0.6601], ["O", 0.8153, 0.2761, 0.7485], ["Sc", 0.2662, 0.2445, 0.8151], ["La", 0.4966, 0.1206, 0.8089], ["O", 0.0149, 0.8322, 0.7966], ["Sc", 0.6586, 0.1224, 0.9363], ["O", 0.1803, 0.2263, 0.8551], ["La", 0.1949, 0.5184, 0.6692], ["Sc", 0.8802, 0.4293, 0.7799], ["Sc", 0.4313, 0.1807, 0.878], ["La", 0.0351, 0.3681, 0.9243], ["O", 0.7667, 0.3947, 0.6872], ["O", 0.2343, 0.8722, 0.7318], ["O", 0.8382, 0.6393, 0.9616], ["Sc", 0.8333, 0.6839, 0.773], ["O", 0.3986, 0.6891, 0.7855], ["Sc", 0.836, 0.8245, 0.661], ["O", 0.1494, 0.1636, 0.7396], ["O", 0.5323, 0.5053, 0.9565], ["O", 0.5259, 0.0292, 0.64], ["Sc", 0.9721, 0.1616, 0.6622], ["La", 0.5461, 0.7005, 0.911], ["Sc", 0.0641, 0.0495, 0.8829], ["O", 0.6876, 0.719, 0.7523], ["O", 0.5755, 0.3603, 0.899], ["Sc", 0.2011, 0.523, 0.7834], ["O", 0.1712, 0.3344, 0.9599], ["O", 0.3099, 0.8977, 0.7957], ["Sc", 0.2658, 0.4376, 0.8661], ["O", 0.6967, 0.6745, 0.8753], ["O", 0.197, 0.3807, 0.8095], ["O", 0.4735, 0.5029, 0.6396], ["O", 0.483, 0.9941, 0.9599], ["O", 0.8297, 0.1738, 0.6385], ["La", 0.6842, 0.041, 0.868], ["Sc", 0.6719, 0.0778, 0.7363], ["Sc", 0.5245, 0.6483, 0.7224], ["O", 0.0306, 0.5216, 0.9594], ["O", 0.7394, 0.7579, 0.8065], ["O", 0.7944, 0.2526, 0.9041], ["Sc", 0.6746, 0.4683, 0.9392]]}, "definitions": "The barrier for holes is the channel's valence edge less the insulator's, and that for electrons is the insulator's conduction edge less the channel's. By our own rule, the glass's valence edge passes over one filled level for every 20 anions, which in oxides usually puts it 0.2 to 0.7 eV under the highest, and with nitrogen can put it further. Its conduction edge passes over up to as many empty levels that are spread over fewer than ten atoms.", "run_times": ["r²SCAN and HSE06 on the channel's crystal (4 atoms): 11 s on 16 vCPUs (Intel Xeon).", "melt, quench and vibrations of the glass with PET-MAD, 6 runs (100 atoms): 1,776 to 2,108 s each on 4 vCPUs (AMD EPYC).", "r²SCAN relaxation of the glass in the DFT code, 6 runs (100 atoms): 140 to 471 s each on 16 vCPUs (AMD EPYC, Intel Xeon).", "levels of the glass in the DFT code, once with HSE06 and twice with dielectric-dependent PBE0, 6 runs (100 atoms): 252 to 599 s each on 16 vCPUs (AMD EPYC, Intel Xeon).", "melt and quench of the insulator on the channel with PET-MAD, 10 runs (287 atoms): 689 to 2,045 s each on 16 vCPUs (AMD EPYC, Intel Xeon).", "r²SCAN relaxation of the stack in the DFT code, 10 runs (377 atoms): 352 to 1,118 s each on 16 vCPUs (AMD EPYC, Intel Xeon)."]}